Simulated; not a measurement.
{"material": "amorphous Hf₀.₇Ge₀.₃O₁.₄₅N₀.₃₆ on 4H-SiC", "family": "amorphous insulators on GaN and silicon carbide", "design": {"channel": "4H-SiC", "host": "Hf", "guest": "Ge", "share": 0.3, "nitrogen": 0.2}, "what": "one periodic stack of amorphous Hf₀.₇Ge₀.₃O₁.₄₅N₀.₃₆ and 4H-SiC(0001), with two interfaces", "formula": "Hf26C120Ge11H24N16O62Si120", "method": "Quenched from the melt with the learned potential PET-MAD, and partly relaxed in r²SCAN with the channel's inner planes held. The barriers use this stack's line-up, HSE06 edges for the channel, and dielectric-dependent PBE0 edges for the vibrating glass. The channel is two mirrored halves, whose backs are capped with hydrogen and face each other across a gap.", "check_against_measurements": {"summary": "Barriers for holes were compared with 18 photoemission values from three groups, mostly of simple oxides on GaN. A change of insulator within one group's values was 0.63 eV off, against 1.03 eV for predicting no change, but among the metal oxides alone it was hardly better than predicting no change. Barriers for electrons failed the same check (1.6 eV off, no better than no change), and oxynitrides, the interface's own dipole and the other properties are unchecked.", "properties": {"barrier for holes": {"bar": "missed, with an error in a change of 0.63 eV, where 0.5 was allowed and predicting no change gives 1.03", "least_change_taken_as_resolved": "0.65 eV"}}, "failed": {"barrier for electrons": "an error in a change of 1.63 eV, against a bar of 0.50 and 1.60 for predicting no change"}}, "known_limit": "Against 12 measured cases on GaN and SiC, ten of this method's conduction edges were within about 0.8 eV, as often high as low. MgO's was about 3 eV too low, and that of an oxide of Al and Ti 1.5 eV too high. So a change in the barrier for electrons between insulators was no better than predicting none.", "caveats": ["By our own rule, a cell is partly crystallised if its cations' strongest Bragg peak is over half a perfect crystal's. Glassy ones have 0.15 to 0.4 of it, and some lie between.", "The hybrid's gaps of these glasses can miss those of real films by about 2 eV either way. Silica's is 9.9 eV against a measured 8.9 (Afanas'ev and Stesmans, 2000), and MgO's barriers on GaN are 2.3 eV for holes and 0.1 for electrons, against a measured 1.2 and 2.8 (Supardan and colleagues, 2019)."], "against_photoemission": "This very pair wasn't compared. In the check's HfO₂ on 4H-SiC, the insulator's conduction edge over the channel's valence edge is 0.23 eV above one group's measured value, and the barrier for holes is 0.57 eV above one group's measured value. Nitrogen moves the valence edge, and this design may miss by another amount.", "quench_ps": 14.1, "partly_crystallised": false, "strongest_bragg_peak_of_the_cations": 0.307, "barriers_ev": {"electrons": -0.021, "holes": 1.78}, "r2scan_gap_at_one_k_point_ev": 2.032, "largest_force_left_ev_angstrom": 0.057, "structure_from_learned_potential": {"lattice_angstrom": [[9.228, 5.328, 0.0], [-9.228, 5.328, 0.0], [0.0, 0.0, 45.542]], "sites_fractional": [["Si", 0.0004, 0.5059, 0.6019], ["Si", 0.1644, 0.8361, 0.6031], ["Si", 0.0027, 0.0043, 0.6014], ["Si", 0.1669, 0.3378, 0.6008], ["Si", 0.3312, 0.6696, 0.6012], ["Si", 0.3359, 0.169, 0.6024], ["Si", 0.5035, 0.5043, 0.6014], ["Si", 0.6662, 0.8366, 0.6015], ["Si", 0.5024, 0.0073, 0.6012], ["Si", 0.6671, 0.3416, 0.6019], ["Si", 0.8304, 0.6695, 0.6024], ["Si", 0.8367, 0.1708, 0.6001], ["C", 0.1663, 0.6703, 0.588], ["C", 0.3332, 0.0012, 0.5881], ["C", 0.169, 0.171, 0.588], ["C", 0.3357, 0.5038, 0.5884], ["C", 0.499, 0.8372, 0.5881], ["C", 0.5006, 0.3375, 0.5878], ["C", 0.6671, 0.6701, 0.5877], ["C", 0.8347, 0.0025, 0.5876], ["C", 0.6698, 0.1743, 0.588], ["C", 0.8339, 0.505, 0.5884], ["C", 0.9976, 0.835, 0.5885], ["C", 0.0011, 0.3391, 0.5875], ["Si", 0.1667, 0.6676, 0.5466], ["Si", 0.333, 0.9997, 0.5467], ["Si", 0.1672, 0.1673, 0.5466], ["Si", 0.334, 0.5005, 0.5465], ["Si", 0.4993, 0.834, 0.5465], ["Si", 0.4999, 0.3339, 0.5465], ["Si", 0.6671, 0.6672, 0.5464], ["Si", 0.8337, 0.0, 0.5463], ["Si", 0.667, 0.1683, 0.5464], ["Si", 0.8334, 0.5009, 0.5466], ["Si", 0.9993, 0.8334, 0.5468], ["Si", 0.0001, 0.3345, 0.5462], ["C", 0.1667, 0.5, 0.5328], ["C", 0.3333, 0.8333, 0.5328], ["C", 0.1667, 1.0, 0.5328], ["C", 0.3333, 0.3333, 0.5328], ["C", 0.5, 0.6667, 0.5328], ["C", 0.5, 0.1667, 0.5328], ["C", 0.6667, 0.5, 0.5328], ["C", 0.8333, 0.8333, 0.5328], ["C", 0.6667, 1.0, 0.5328], ["C", 0.8333, 0.3333, 0.5328], ["C", 0.0, 0.6667, 0.5328], ["C", 0.0, 0.1667, 0.5328], ["Si", 0.1667, 0.5, 0.4912], ["Si", 0.3333, 0.8333, 0.4912], ["Si", 0.1667, 1.0, 0.4912], ["Si", 0.3333, 0.3333, 0.4912], ["Si", 0.5, 0.6667, 0.4912], ["Si", 0.5, 0.1667, 0.4912], ["Si", 0.6667, 0.5, 0.4912], ["Si", 0.8333, 0.8333, 0.4912], ["Si", 0.6667, 1.0, 0.4912], ["Si", 0.8333, 0.3333, 0.4912], ["Si", 0.0, 0.6667, 0.4912], ["Si", 0.0, 0.1667, 0.4912], ["C", 0.1667, 0.6667, 0.4773], ["C", 0.3333, 0.0, 0.4773], ["C", 0.1667, 0.1667, 0.4773], ["C", 0.3333, 0.5, 0.4773], ["C", 0.5, 0.8333, 0.4773], ["C", 0.5, 0.3333, 0.4773], ["C", 0.6667, 0.6667, 0.4773], ["C", 0.8333, 0.0, 0.4773], ["C", 0.6667, 0.1667, 0.4773], ["C", 0.8333, 0.5, 0.4773], ["C", 0.0, 0.8333, 0.4773], ["C", 0.0, 0.3333, 0.4773], ["Si", 0.1667, 0.6667, 0.4359], ["Si", 0.3333, 0.0, 0.4359], ["Si", 0.1667, 0.1667, 0.4359], ["Si", 0.3333, 0.5, 0.4359], ["Si", 0.5, 0.8333, 0.4359], ["Si", 0.5, 0.3333, 0.4359], ["Si", 0.6667, 0.6667, 0.4359], ["Si", 0.8333, 0.0, 0.4359], ["Si", 0.6667, 0.1667, 0.4359], ["Si", 0.8333, 0.5, 0.4359], ["Si", 0.0, 0.8333, 0.4359], ["Si", 0.0, 0.3333, 0.4359], ["C", 1.0, 0.5, 0.4222], ["C", 0.1667, 0.8333, 0.4222], ["C", 0.0, 0.0, 0.4222], ["C", 0.1667, 0.3333, 0.4222], ["C", 0.3333, 0.6667, 0.4222], ["C", 0.3333, 0.1667, 0.4222], ["C", 0.5, 0.5, 0.4222], ["C", 0.6667, 0.8333, 0.4222], ["C", 0.5, 1.0, 0.4222], ["C", 0.6667, 0.3333, 0.4222], ["C", 0.8333, 0.6667, 0.4222], ["C", 0.8333, 0.1667, 0.4222], ["Si", 1.0, 0.5, 0.3806], ["Si", 0.1667, 0.8333, 0.3806], ["Si", 0.0, 0.0, 0.3806], ["Si", 0.1667, 0.3333, 0.3806], ["Si", 0.3333, 0.6667, 0.3806], ["Si", 0.3333, 0.1667, 0.3806], ["Si", 0.5, 0.5, 0.3806], ["Si", 0.6667, 0.8333, 0.3806], ["Si", 0.5, 1.0, 0.3806], ["Si", 0.6667, 0.3333, 0.3806], ["Si", 0.8333, 0.6667, 0.3806], ["Si", 0.8333, 0.1667, 0.3806], ["C", 0.1667, 0.6667, 0.3667], ["C", 0.3333, 0.0, 0.3667], ["C", 0.1667, 0.1667, 0.3667], ["C", 0.3333, 0.5, 0.3667], ["C", 0.5, 0.8333, 0.3667], ["C", 0.5, 0.3333, 0.3667], ["C", 0.6667, 0.6667, 0.3667], ["C", 0.8333, 0.0, 0.3667], ["C", 0.6667, 0.1667, 0.3667], ["C", 0.8333, 0.5, 0.3667], ["C", 0.0, 0.8333, 0.3667], ["C", 0.0, 0.3333, 0.3667], ["H", 0.1667, 0.6667, 0.3432], ["H", 0.3333, 0.0, 0.3432], ["H", 0.1667, 0.1667, 0.3432], ["H", 0.3333, 0.5, 0.3432], ["H", 0.5, 0.8333, 0.3432], ["H", 0.5, 0.3333, 0.3432], ["H", 0.6667, 0.6667, 0.3432], ["H", 0.8333, 0.0, 0.3432], ["H", 0.6667, 0.1667, 0.3432], ["H", 0.8333, 0.5, 0.3432], ["H", 0.0, 0.8333, 0.3432], ["H", 0.0, 0.3333, 0.3432], ["Si", 0.0007, 0.5034, 0.9995], ["Si", 0.1656, 0.8372, 0.9985], ["Si", 0.9996, 0.0032, 0.0003], ["Si", 0.1654, 0.3317, 0.0008], ["Si", 0.3337, 0.6695, 0.9999], ["Si", 0.3365, 0.171, 0.999], ["Si", 0.4951, 0.5022, 0.9952], ["Si", 0.6702, 0.8389, 0.0009], ["Si", 0.5033, 0.0022, 0.0018], ["Si", 0.6678, 0.3376, 0.9989], ["Si", 0.834, 0.6694, 0.9994], ["Si", 0.8339, 0.1711, 1.0], ["C", 0.1671, 0.6708, 0.0129], ["C", 0.3338, 0.0026, 0.0134], ["C", 0.1689, 0.1674, 0.0139], ["C", 0.3326, 0.5009, 0.0129], ["C", 0.5011, 0.8347, 0.0146], ["C", 0.5006, 0.3388, 0.0121], ["C", 0.6643, 0.6663, 0.0122], ["C", 0.8347, 0.0052, 0.0145], ["C", 0.6685, 0.1718, 0.0137], ["C", 0.8336, 0.5026, 0.0134], ["C", 0.9997, 0.8355, 0.0139], ["C", 0.0007, 0.3365, 0.0138], ["Si", 0.1667, 0.6676, 0.0548], ["Si", 0.3328, 0.0004, 0.055], ["Si", 0.1674, 0.1666, 0.0552], ["Si", 0.3339, 0.5002, 0.0547], ["Si", 0.5001, 0.8332, 0.0556], ["Si", 0.5001, 0.335, 0.0543], ["Si", 0.6656, 0.6656, 0.0544], ["Si", 0.8336, 0.0009, 0.0555], ["Si", 0.6672, 0.1679, 0.0552], ["Si", 0.8332, 0.5005, 0.0549], ["Si", 0.0, 0.8335, 0.0551], ["Si", 0.0001, 0.334, 0.0552], ["C", 0.1667, 0.5, 0.069], ["C", 0.3333, 0.8333, 0.069], ["C", 0.1667, 1.0, 0.069], ["C", 0.3333, 0.3333, 0.069], ["C", 0.5, 0.6667, 0.069], ["C", 0.5, 0.1667, 0.069], ["C", 0.6667, 0.5, 0.069], ["C", 0.8333, 0.8333, 0.069], ["C", 0.6667, 1.0, 0.069], ["C", 0.8333, 0.3333, 0.069], ["C", 0.0, 0.6667, 0.069], ["C", 0.0, 0.1667, 0.069], ["Si", 0.1667, 0.5, 0.1106], ["Si", 0.3333, 0.8333, 0.1106], ["Si", 0.1667, 1.0, 0.1106], ["Si", 0.3333, 0.3333, 0.1106], ["Si", 0.5, 0.6667, 0.1106], ["Si", 0.5, 0.1667, 0.1106], ["Si", 0.6667, 0.5, 0.1106], ["Si", 0.8333, 0.8333, 0.1106], ["Si", 0.6667, 1.0, 0.1106], ["Si", 0.8333, 0.3333, 0.1106], ["Si", 0.0, 0.6667, 0.1106], ["Si", 0.0, 0.1667, 0.1106], ["C", 0.1667, 0.6667, 0.1244], ["C", 0.3333, 0.0, 0.1244], ["C", 0.1667, 0.1667, 0.1244], ["C", 0.3333, 0.5, 0.1244], ["C", 0.5, 0.8333, 0.1244], ["C", 0.5, 0.3333, 0.1244], ["C", 0.6667, 0.6667, 0.1244], ["C", 0.8333, 0.0, 0.1244], ["C", 0.6667, 0.1667, 0.1244], ["C", 0.8333, 0.5, 0.1244], ["C", 0.0, 0.8333, 0.1244], ["C", 0.0, 0.3333, 0.1244], ["Si", 0.1667, 0.6667, 0.1659], ["Si", 0.3333, 0.0, 0.1659], ["Si", 0.1667, 0.1667, 0.1659], ["Si", 0.3333, 0.5, 0.1659], ["Si", 0.5, 0.8333, 0.1659], ["Si", 0.5, 0.3333, 0.1659], ["Si", 0.6667, 0.6667, 0.1659], ["Si", 0.8333, 0.0, 0.1659], ["Si", 0.6667, 0.1667, 0.1659], ["Si", 0.8333, 0.5, 0.1659], ["Si", 0.0, 0.8333, 0.1659], ["Si", 0.0, 0.3333, 0.1659], ["C", 1.0, 0.5, 0.1796], ["C", 0.1667, 0.8333, 0.1796], ["C", 0.0, 0.0, 0.1796], ["C", 0.1667, 0.3333, 0.1796], ["C", 0.3333, 0.6667, 0.1796], ["C", 0.3333, 0.1667, 0.1796], ["C", 0.5, 0.5, 0.1796], ["C", 0.6667, 0.8333, 0.1796], ["C", 0.5, 1.0, 0.1796], ["C", 0.6667, 0.3333, 0.1796], ["C", 0.8333, 0.6667, 0.1796], ["C", 0.8333, 0.1667, 0.1796], ["Si", 1.0, 0.5, 0.2211], ["Si", 0.1667, 0.8333, 0.2211], ["Si", 0.0, 0.0, 0.2211], ["Si", 0.1667, 0.3333, 0.2211], ["Si", 0.3333, 0.6667, 0.2211], ["Si", 0.3333, 0.1667, 0.2211], ["Si", 0.5, 0.5, 0.2211], ["Si", 0.6667, 0.8333, 0.2211], ["Si", 0.5, 1.0, 0.2211], ["Si", 0.6667, 0.3333, 0.2211], ["Si", 0.8333, 0.6667, 0.2211], ["Si", 0.8333, 0.1667, 0.2211], ["C", 0.1667, 0.6667, 0.235], ["C", 0.3333, 0.0, 0.235], ["C", 0.1667, 0.1667, 0.235], ["C", 0.3333, 0.5, 0.235], ["C", 0.5, 0.8333, 0.235], ["C", 0.5, 0.3333, 0.235], ["C", 0.6667, 0.6667, 0.235], ["C", 0.8333, 0.0, 0.235], ["C", 0.6667, 0.1667, 0.235], ["C", 0.8333, 0.5, 0.235], ["C", 0.0, 0.8333, 0.235], ["C", 0.0, 0.3333, 0.235], ["H", 0.1667, 0.6667, 0.2585], ["H", 0.3333, 0.0, 0.2585], ["H", 0.1667, 0.1667, 0.2585], ["H", 0.3333, 0.5, 0.2585], ["H", 0.5, 0.8333, 0.2585], ["H", 0.5, 0.3333, 0.2585], ["H", 0.6667, 0.6667, 0.2585], ["H", 0.8333, 0.0, 0.2585], ["H", 0.6667, 0.1667, 0.2585], ["H", 0.8333, 0.5, 0.2585], ["H", 0.0, 0.8333, 0.2585], ["H", 0.0, 0.3333, 0.2585], ["Hf", 0.9508, 0.1301, 0.9357], ["Hf", 0.3176, 0.045, 0.7732], ["O", 0.6583, 0.3565, 0.6384], ["O", 0.3598, 0.0221, 0.6916], ["Hf", 0.5165, 0.733, 0.938], ["O", 0.5193, 0.5201, 0.6385], ["O", 0.8128, 0.8423, 0.7387], ["O", 0.0177, 0.2587, 0.8099], ["Hf", 0.9382, 0.451, 0.9233], ["Hf", 0.1444, 0.5083, 0.6685], ["Hf", 0.6573, 0.089, 0.8895], ["O", 0.8009, 0.9495, 0.801], ["Hf", 0.4896, 0.9648, 0.7206], ["Ge", 0.9929, 0.8432, 0.9479], ["Hf", 0.0035, 0.0008, 0.726], ["N", 0.9903, 0.9989, 0.9628], ["N", 0.6499, 0.4991, 0.749], ["N", 0.9656, 0.0343, 0.8553], ["Hf", 0.5177, 0.1878, 0.6666], ["O", 0.4438, 0.0748, 0.8076], ["O", 0.6208, 0.641, 0.6912], ["O", 0.3028, 0.6425, 0.8553], ["O", 0.8476, 0.3804, 0.7399], ["O", 0.1887, 0.3532, 0.8632], ["Ge", 0.444, 0.31, 0.8284], ["O", 0.3323, 0.5925, 0.9083], ["O", 0.9604, 0.4869, 0.8393], ["O", 0.2496, 0.521, 0.8], ["O", 0.7892, 0.0231, 0.9058], ["N", 0.1622, 0.8516, 0.96], ["O", 0.6704, 0.3451, 0.9629], ["O", 0.4898, 0.848, 0.8053], ["Hf", 0.8168, 0.8242, 0.8788], ["O", 0.845, 0.1632, 0.6363], ["O", 0.8207, 0.6639, 0.8586], ["N", 0.346, 0.3837, 0.7398], ["O", 0.4938, 0.355, 0.6865], ["N", 0.4798, 0.5008, 0.9557], ["N", 0.5041, 0.1745, 0.9083], ["Hf", 0.1681, 0.35, 0.7682], ["O", 0.1279, 0.6505, 0.6911], ["Hf", 0.8306, 0.2002, 0.7225], ["Ge", 0.5311, 0.0042, 0.8282], ["Ge", 0.374, 0.0767, 0.8796], ["N", 0.1683, 0.1679, 0.6925], ["N", 0.7961, 0.5189, 0.6889], ["O", 0.4609, 0.1774, 0.7446], ["Hf", 0.1971, 0.0089, 0.6661], ["O", 0.5311, 0.0363, 0.6372], ["O", 0.152, 0.3427, 0.6369], ["O", 0.0729, 0.6119, 0.8985], ["Hf", 0.2697, 0.3969, 0.9283], ["O", 0.4311, 0.4114, 0.8994], ["O", 0.852, 0.0423, 0.6922], ["Hf", 0.3492, 0.6942, 0.7691], ["O", 0.2403, 0.9263, 0.9005], ["O", 0.7581, 0.4893, 0.9083], ["O", 0.6073, 0.3293, 0.842], ["O", 0.6196, 0.711, 0.9004], ["Hf", 0.6238, 0.6822, 0.7372], ["O", 0.019, 0.8653, 0.6936], ["Ge", 0.473, 0.3448, 0.7585], ["Hf", 0.3605, 0.0091, 0.9417], ["O", 0.6264, 0.7606, 0.8469], ["N", 0.6555, 0.1488, 0.6927], ["O", 0.4606, 0.4746, 0.8368], ["O", 0.5059, 0.855, 0.6852], ["O", 0.8144, 0.653, 0.6394], ["N", 0.6516, 0.834, 0.6384], ["O", 0.6654, 0.0493, 0.7446], ["Hf", 0.9919, 0.691, 0.6699], ["O", 0.9972, 0.5045, 0.9639], ["O", 0.3548, 0.1751, 0.9621], ["O", 0.3, 0.1651, 0.8557], ["N", 0.3452, 0.1597, 0.639], ["N", 0.3608, 0.2669, 0.7918], ["O", 0.8398, 0.1761, 0.9639], ["Hf", 0.4544, 0.5782, 0.8716], ["O", 0.0179, 0.0209, 0.6377], ["O", 0.8056, 0.2986, 0.8896], ["O", 0.0487, 0.3444, 0.919], ["O", 0.0036, 0.1894, 0.7438], ["Ge", 0.6546, 0.5182, 0.6653], ["N", 0.7139, 0.0873, 0.8432], ["Hf", 0.794, 0.4677, 0.8629], ["O", 0.1885, 0.5211, 0.7487], ["Ge", 0.1327, 0.1719, 0.8712], ["O", 0.3436, 0.6713, 0.9642], ["O", 0.3207, 0.6519, 0.6378], ["O", 0.466, 0.8759, 0.9153], ["Ge", 0.3258, 0.343, 0.701], ["O", 0.3309, 0.8721, 0.7563], ["Hf", 0.2824, 0.753, 0.8901], ["Hf", 0.6832, 0.0126, 0.6632], ["O", 0.1282, 0.003, 0.7573], ["O", 0.3188, 0.4918, 0.6843], ["Ge", 0.8776, 0.0934, 0.8278], ["O", 0.1573, 0.3095, 0.9651], ["N", 0.4376, 0.9626, 0.8628], ["O", 0.5525, 0.6742, 0.7809], ["O", 0.4765, 0.7532, 0.7342], ["Ge", 0.7606, 0.4633, 0.7255], ["Hf", 0.0202, 0.1766, 0.6647], ["Hf", 0.4935, 0.6844, 0.6644], ["O", 0.005, 0.5171, 0.6382], ["Ge", 0.6307, 0.8011, 0.8097], ["O", 0.9451, 0.848, 0.9111], ["Hf", 0.5712, 0.3845, 0.9298], ["Hf", 0.1271, 0.4595, 0.8359], ["N", 0.1416, 0.831, 0.6399], ["O", 0.8469, 0.6804, 0.9632], ["O", 0.9974, 0.3283, 0.6881], ["O", 0.505, 0.0006, 0.9661], ["O", 0.6723, 0.8464, 0.965], ["O", 0.1528, 0.1766, 0.9097]]}, "structure_after_r2scan": {"lattice_angstrom": [[9.228, 5.328, 0.0], [-9.228, 5.328, 0.0], [0.0, 0.0, 45.542]], "sites_fractional": [["Si", 0.9992, 0.5016, 0.6021], ["Si", 0.163, 0.8314, 0.6031], ["Si", 0.0016, 0.0001, 0.6014], ["Si", 0.1654, 0.3335, 0.601], ["Si", 0.3298, 0.6651, 0.6016], ["Si", 0.3349, 0.1648, 0.6026], ["Si", 0.5021, 0.5, 0.6014], ["Si", 0.6649, 0.8319, 0.6017], ["Si", 0.5015, 0.003, 0.6012], ["Si", 0.6658, 0.3374, 0.6017], ["Si", 0.8293, 0.6652, 0.6024], ["Si", 0.8353, 0.1665, 0.6003], ["C", 0.1655, 0.6663, 0.5882], ["C", 0.3324, 0.9975, 0.5882], ["C", 0.1681, 0.1677, 0.5882], ["C", 0.3343, 0.4999, 0.5886], ["C", 0.4977, 0.8333, 0.5883], ["C", 0.4994, 0.3337, 0.5879], ["C", 0.6661, 0.6662, 0.5878], ["C", 0.8336, 0.9988, 0.5878], ["C", 0.6689, 0.1706, 0.5882], ["C", 0.8332, 0.5013, 0.5885], ["C", 0.9966, 0.8316, 0.5885], ["C", 0.9997, 0.3352, 0.5878], ["Si", 0.1667, 0.667, 0.5467], ["Si", 0.3328, 0.9989, 0.5468], ["Si", 0.1672, 0.1668, 0.5466], ["Si", 0.3337, 0.4997, 0.5465], ["Si", 0.4989, 0.8332, 0.5466], ["Si", 0.4996, 0.3333, 0.5465], ["Si", 0.667, 0.6667, 0.5464], ["Si", 0.8334, 0.9993, 0.5464], ["Si", 0.6671, 0.1678, 0.5464], ["Si", 0.8333, 0.5003, 0.5466], ["Si", 0.9989, 0.8327, 0.5468], ["Si", 0.9998, 0.3338, 0.5463], ["C", 0.1667, 0.5, 0.5328], ["C", 0.3333, 0.8333, 0.5328], ["C", 0.1667, 1.0, 0.5328], ["C", 0.3333, 0.3333, 0.5328], ["C", 0.5, 0.6667, 0.5328], ["C", 0.5, 0.1667, 0.5328], ["C", 0.6667, 0.5, 0.5328], ["C", 0.8333, 0.8333, 0.5328], ["C", 0.6667, 1.0, 0.5328], ["C", 0.8333, 0.3333, 0.5328], ["C", 0.0, 0.6667, 0.5328], ["C", 0.0, 0.1667, 0.5328], ["Si", 0.1667, 0.5, 0.4912], ["Si", 0.3333, 0.8333, 0.4912], ["Si", 0.1667, 1.0, 0.4912], ["Si", 0.3333, 0.3333, 0.4912], ["Si", 0.5, 0.6667, 0.4912], ["Si", 0.5, 0.1667, 0.4912], ["Si", 0.6667, 0.5, 0.4912], ["Si", 0.8333, 0.8333, 0.4912], ["Si", 0.6667, 1.0, 0.4912], ["Si", 0.8333, 0.3333, 0.4912], ["Si", 0.0, 0.6667, 0.4912], ["Si", 0.0, 0.1667, 0.4912], ["C", 0.1667, 0.6667, 0.4773], ["C", 0.3333, 0.0, 0.4773], ["C", 0.1667, 0.1667, 0.4773], ["C", 0.3333, 0.5, 0.4773], ["C", 0.5, 0.8333, 0.4773], ["C", 0.5, 0.3333, 0.4773], ["C", 0.6667, 0.6667, 0.4773], ["C", 0.8333, 0.0, 0.4773], ["C", 0.6667, 0.1667, 0.4773], ["C", 0.8333, 0.5, 0.4773], ["C", 0.0, 0.8333, 0.4773], ["C", 0.0, 0.3333, 0.4773], ["Si", 0.1667, 0.6667, 0.4359], ["Si", 0.3333, 0.0, 0.4359], ["Si", 0.1667, 0.1667, 0.4359], ["Si", 0.3333, 0.5, 0.4359], ["Si", 0.5, 0.8333, 0.4359], ["Si", 0.5, 0.3333, 0.4359], ["Si", 0.6667, 0.6667, 0.4359], ["Si", 0.8333, 0.0, 0.4359], ["Si", 0.6667, 0.1667, 0.4359], ["Si", 0.8333, 0.5, 0.4359], ["Si", 0.0, 0.8333, 0.4359], ["Si", 0.0, 0.3333, 0.4359], ["C", 1.0, 0.5, 0.4222], ["C", 0.1667, 0.8333, 0.4222], ["C", 0.0, 0.0, 0.4222], ["C", 0.1667, 0.3333, 0.4222], ["C", 0.3333, 0.6667, 0.4222], ["C", 0.3333, 0.1667, 0.4222], ["C", 0.5, 0.5, 0.4222], ["C", 0.6667, 0.8333, 0.4222], ["C", 0.5, 1.0, 0.4222], ["C", 0.6667, 0.3333, 0.4222], ["C", 0.8333, 0.6667, 0.4222], ["C", 0.8333, 0.1667, 0.4222], ["Si", 1.0, 0.5, 0.3806], ["Si", 0.1667, 0.8333, 0.3806], ["Si", 0.0, 0.0, 0.3806], ["Si", 0.1667, 0.3333, 0.3806], ["Si", 0.3333, 0.6667, 0.3806], ["Si", 0.3333, 0.1667, 0.3806], ["Si", 0.5, 0.5, 0.3806], ["Si", 0.6667, 0.8333, 0.3806], ["Si", 0.5, 1.0, 0.3806], ["Si", 0.6667, 0.3333, 0.3806], ["Si", 0.8333, 0.6667, 0.3806], ["Si", 0.8333, 0.1667, 0.3806], ["C", 0.1667, 0.6667, 0.3667], ["C", 0.3333, 0.0, 0.3667], ["C", 0.1667, 0.1667, 0.3667], ["C", 0.3333, 0.5, 0.3667], ["C", 0.5, 0.8333, 0.3667], ["C", 0.5, 0.3333, 0.3667], ["C", 0.6667, 0.6667, 0.3667], ["C", 0.8333, 0.0, 0.3667], ["C", 0.6667, 0.1667, 0.3667], ["C", 0.8333, 0.5, 0.3667], ["C", 0.0, 0.8333, 0.3667], ["C", 0.0, 0.3333, 0.3667], ["H", 0.1667, 0.6667, 0.3432], ["H", 0.3333, 0.0, 0.3432], ["H", 0.1667, 0.1667, 0.3432], ["H", 0.3333, 0.5, 0.3432], ["H", 0.5, 0.8333, 0.3432], ["H", 0.5, 0.3333, 0.3432], ["H", 0.6667, 0.6667, 0.3432], ["H", 0.8333, 0.0, 0.3432], ["H", 0.6667, 0.1667, 0.3432], ["H", 0.8333, 0.5, 0.3432], ["H", 0.0, 0.8333, 0.3432], ["H", 0.0, 0.3333, 0.3432], ["Si", 0.0006, 0.4996, 0.0002], ["Si", 0.1645, 0.8329, 0.9992], ["Si", 0.999, 0.9993, 0.0005], ["Si", 0.1651, 0.3285, 0.0011], ["Si", 0.3332, 0.6662, 0.0005], ["Si", 0.338, 0.1675, 0.9987], ["Si", 0.4944, 0.4983, 0.9958], ["Si", 0.6687, 0.8348, 0.0011], ["Si", 0.5033, 0.999, 0.0019], ["Si", 0.669, 0.3346, 0.9994], ["Si", 0.8332, 0.6654, 0.0001], ["Si", 0.8334, 0.1674, 0.0003], ["C", 0.1668, 0.6676, 0.0133], ["C", 0.3338, 0.9995, 0.0133], ["C", 0.1695, 0.1641, 0.0137], ["C", 0.3318, 0.4979, 0.0132], ["C", 0.5009, 0.832, 0.0148], ["C", 0.5012, 0.3355, 0.0121], ["C", 0.6641, 0.6635, 0.0124], ["C", 0.834, 0.0018, 0.0144], ["C", 0.6683, 0.1686, 0.0139], ["C", 0.8337, 0.4996, 0.0137], ["C", 0.999, 0.8323, 0.0142], ["C", 0.0003, 0.3328, 0.014], ["Si", 0.1666, 0.667, 0.055], ["Si", 0.3327, 0.9998, 0.055], ["Si", 0.1677, 0.1659, 0.0551], ["Si", 0.3336, 0.4995, 0.0548], ["Si", 0.5, 0.8328, 0.0557], ["Si", 0.5, 0.3343, 0.0544], ["Si", 0.6654, 0.665, 0.0545], ["Si", 0.8334, 0.0004, 0.0555], ["Si", 0.6673, 0.1674, 0.0553], ["Si", 0.8331, 0.4998, 0.0551], ["Si", 0.9999, 0.8331, 0.0553], ["Si", 1.0, 0.3332, 0.0553], ["C", 0.1667, 0.5, 0.069], ["C", 0.3333, 0.8333, 0.069], ["C", 0.1667, 1.0, 0.069], ["C", 0.3333, 0.3333, 0.069], ["C", 0.5, 0.6667, 0.069], ["C", 0.5, 0.1667, 0.069], ["C", 0.6667, 0.5, 0.069], ["C", 0.8333, 0.8333, 0.069], ["C", 0.6667, 1.0, 0.069], ["C", 0.8333, 0.3333, 0.069], ["C", 0.0, 0.6667, 0.069], ["C", 0.0, 0.1667, 0.069], ["Si", 0.1667, 0.5, 0.1106], ["Si", 0.3333, 0.8333, 0.1106], ["Si", 0.1667, 1.0, 0.1106], ["Si", 0.3333, 0.3333, 0.1106], ["Si", 0.5, 0.6667, 0.1106], ["Si", 0.5, 0.1667, 0.1106], ["Si", 0.6667, 0.5, 0.1106], ["Si", 0.8333, 0.8333, 0.1106], ["Si", 0.6667, 1.0, 0.1106], ["Si", 0.8333, 0.3333, 0.1106], ["Si", 0.0, 0.6667, 0.1106], ["Si", 0.0, 0.1667, 0.1106], ["C", 0.1667, 0.6667, 0.1244], ["C", 0.3333, 0.0, 0.1244], ["C", 0.1667, 0.1667, 0.1244], ["C", 0.3333, 0.5, 0.1244], ["C", 0.5, 0.8333, 0.1244], ["C", 0.5, 0.3333, 0.1244], ["C", 0.6667, 0.6667, 0.1244], ["C", 0.8333, 0.0, 0.1244], ["C", 0.6667, 0.1667, 0.1244], ["C", 0.8333, 0.5, 0.1244], ["C", 0.0, 0.8333, 0.1244], ["C", 0.0, 0.3333, 0.1244], ["Si", 0.1667, 0.6667, 0.1659], ["Si", 0.3333, 0.0, 0.1659], ["Si", 0.1667, 0.1667, 0.1659], ["Si", 0.3333, 0.5, 0.1659], ["Si", 0.5, 0.8333, 0.1659], ["Si", 0.5, 0.3333, 0.1659], ["Si", 0.6667, 0.6667, 0.1659], ["Si", 0.8333, 0.0, 0.1659], ["Si", 0.6667, 0.1667, 0.1659], ["Si", 0.8333, 0.5, 0.1659], ["Si", 0.0, 0.8333, 0.1659], ["Si", 0.0, 0.3333, 0.1659], ["C", 1.0, 0.5, 0.1796], ["C", 0.1667, 0.8333, 0.1796], ["C", 0.0, 0.0, 0.1796], ["C", 0.1667, 0.3333, 0.1796], ["C", 0.3333, 0.6667, 0.1796], ["C", 0.3333, 0.1667, 0.1796], ["C", 0.5, 0.5, 0.1796], ["C", 0.6667, 0.8333, 0.1796], ["C", 0.5, 1.0, 0.1796], ["C", 0.6667, 0.3333, 0.1796], ["C", 0.8333, 0.6667, 0.1796], ["C", 0.8333, 0.1667, 0.1796], ["Si", 1.0, 0.5, 0.2211], ["Si", 0.1667, 0.8333, 0.2211], ["Si", 0.0, 0.0, 0.2211], ["Si", 0.1667, 0.3333, 0.2211], ["Si", 0.3333, 0.6667, 0.2211], ["Si", 0.3333, 0.1667, 0.2211], ["Si", 0.5, 0.5, 0.2211], ["Si", 0.6667, 0.8333, 0.2211], ["Si", 0.5, 1.0, 0.2211], ["Si", 0.6667, 0.3333, 0.2211], ["Si", 0.8333, 0.6667, 0.2211], ["Si", 0.8333, 0.1667, 0.2211], ["C", 0.1667, 0.6667, 0.235], ["C", 0.3333, 0.0, 0.235], ["C", 0.1667, 0.1667, 0.235], ["C", 0.3333, 0.5, 0.235], ["C", 0.5, 0.8333, 0.235], ["C", 0.5, 0.3333, 0.235], ["C", 0.6667, 0.6667, 0.235], ["C", 0.8333, 0.0, 0.235], ["C", 0.6667, 0.1667, 0.235], ["C", 0.8333, 0.5, 0.235], ["C", 0.0, 0.8333, 0.235], ["C", 0.0, 0.3333, 0.235], ["H", 0.1667, 0.6667, 0.2585], ["H", 0.3333, 0.0, 0.2585], ["H", 0.1667, 0.1667, 0.2585], ["H", 0.3333, 0.5, 0.2585], ["H", 0.5, 0.8333, 0.2585], ["H", 0.5, 0.3333, 0.2585], ["H", 0.6667, 0.6667, 0.2585], ["H", 0.8333, 0.0, 0.2585], ["H", 0.6667, 0.1667, 0.2585], ["H", 0.8333, 0.5, 0.2585], ["H", 0.0, 0.8333, 0.2585], ["H", 0.0, 0.3333, 0.2585], ["Hf", 0.9364, 0.11, 0.9356], ["Hf", 0.3101, 0.0223, 0.7729], ["O", 0.6557, 0.3491, 0.6385], ["O", 0.358, 0.0133, 0.6912], ["Hf", 0.5112, 0.7123, 0.939], ["O", 0.5161, 0.5111, 0.6386], ["O", 0.8102, 0.8237, 0.7389], ["O", 0.0103, 0.2353, 0.8108], ["Hf", 0.9227, 0.4303, 0.9256], ["Hf", 0.1414, 0.4985, 0.6687], ["Hf", 0.6449, 0.0656, 0.8895], ["O", 0.7924, 0.9247, 0.8011], ["Hf", 0.4885, 0.9563, 0.7206], ["Ge", 0.9898, 0.8337, 0.9481], ["Hf", 0.9987, 0.9848, 0.7257], ["N", 0.9867, 0.9897, 0.963], ["N", 0.6449, 0.4787, 0.7486], ["N", 0.9544, 0.0108, 0.8557], ["Hf", 0.5174, 0.1791, 0.6665], ["O", 0.4272, 0.0465, 0.8083], ["O", 0.6194, 0.6288, 0.691], ["O", 0.2896, 0.6192, 0.8561], ["O", 0.845, 0.3661, 0.74], ["O", 0.1771, 0.3317, 0.8642], ["Ge", 0.4336, 0.2869, 0.8284], ["O", 0.3229, 0.5739, 0.909], ["O", 0.9514, 0.4613, 0.8414], ["O", 0.2395, 0.5003, 0.7997], ["O", 0.7736, 0.9983, 0.9065], ["N", 0.1598, 0.846, 0.9606], ["O", 0.6747, 0.341, 0.9631], ["O", 0.481, 0.823, 0.8055], ["Hf", 0.8063, 0.7993, 0.879], ["O", 0.8422, 0.1553, 0.6367], ["O", 0.8104, 0.637, 0.8598], ["N", 0.343, 0.3643, 0.7399], ["O", 0.4913, 0.3442, 0.6864], ["N", 0.4774, 0.4938, 0.9563], ["N", 0.4938, 0.1541, 0.9079], ["Hf", 0.1657, 0.3297, 0.7683], ["O", 0.1225, 0.6384, 0.6917], ["Hf", 0.8286, 0.186, 0.7228], ["Ge", 0.5204, 0.9793, 0.8281], ["Ge", 0.3645, 0.0542, 0.8792], ["N", 0.1639, 0.1558, 0.6927], ["N", 0.7924, 0.5038, 0.6881], ["O", 0.458, 0.1546, 0.7449], ["Hf", 0.1955, 0.9999, 0.6658], ["O", 0.5301, 0.0283, 0.6373], ["O", 0.1495, 0.3348, 0.6372], ["O", 0.0621, 0.5926, 0.9014], ["Hf", 0.254, 0.3762, 0.9277], ["O", 0.421, 0.3922, 0.9003], ["O", 0.8497, 0.0315, 0.692], ["Hf", 0.3437, 0.6737, 0.7681], ["O", 0.2287, 0.9062, 0.9001], ["O", 0.7448, 0.4651, 0.9089], ["O", 0.5938, 0.303, 0.843], ["O", 0.6095, 0.6902, 0.9001], ["Hf", 0.6212, 0.6639, 0.737], ["O", 0.0174, 0.8533, 0.6937], ["Ge", 0.4696, 0.3242, 0.7583], ["Hf", 0.3576, 0.9922, 0.9414], ["O", 0.6173, 0.7353, 0.8465], ["N", 0.6529, 0.1376, 0.6932], ["O", 0.4463, 0.4489, 0.8375], ["O", 0.5066, 0.8442, 0.6859], ["O", 0.8121, 0.6461, 0.6395], ["N", 0.6488, 0.8249, 0.6388], ["O", 0.6631, 0.0336, 0.7448], ["Hf", 0.989, 0.6797, 0.6696], ["O", 0.9972, 0.4972, 0.9646], ["O", 0.3618, 0.1703, 0.9615], ["O", 0.2881, 0.1427, 0.8557], ["N", 0.3433, 0.1518, 0.6394], ["N", 0.3565, 0.2466, 0.7915], ["O", 0.8373, 0.1687, 0.964], ["Hf", 0.4431, 0.5568, 0.8719], ["O", 0.016, 0.0124, 0.6378], ["O", 0.7925, 0.2733, 0.891], ["O", 0.0363, 0.3252, 0.9196], ["O", 0.998, 0.1715, 0.7443], ["Ge", 0.6529, 0.5081, 0.6646], ["N", 0.7041, 0.0643, 0.8431], ["Hf", 0.7809, 0.4397, 0.8641], ["O", 0.1861, 0.4988, 0.7478], ["Ge", 0.1217, 0.1492, 0.8713], ["O", 0.3436, 0.6688, 0.9649], ["O", 0.3192, 0.6447, 0.6382], ["O", 0.4518, 0.8569, 0.9164], ["Ge", 0.323, 0.331, 0.7007], ["O", 0.3267, 0.8528, 0.7561], ["Hf", 0.2694, 0.7302, 0.8911], ["Hf", 0.6811, 0.003, 0.6631], ["O", 0.123, 0.9875, 0.7571], ["O", 0.3164, 0.4817, 0.6848], ["Ge", 0.8679, 0.0692, 0.8277], ["O", 0.1566, 0.304, 0.9655], ["N", 0.4277, 0.9387, 0.8629], ["O", 0.5456, 0.6488, 0.7807], ["O", 0.4746, 0.7337, 0.7343], ["Ge", 0.7554, 0.4445, 0.7246], ["Hf", 0.0181, 0.1675, 0.6644], ["Hf", 0.4915, 0.6744, 0.6644], ["O", 0.0029, 0.5092, 0.6384], ["Ge", 0.622, 0.7759, 0.8094], ["O", 0.935, 0.8305, 0.9115], ["Hf", 0.5574, 0.3638, 0.9312], ["Hf", 0.1183, 0.437, 0.8359], ["N", 0.1379, 0.8213, 0.64], ["O", 0.8453, 0.6726, 0.9638], ["O", 0.9966, 0.3182, 0.6885], ["O", 0.5059, 0.9975, 0.9663], ["O", 0.6663, 0.8363, 0.9651], ["O", 0.1392, 0.1549, 0.9099]]}, "definitions": "The barrier for holes is the channel's valence edge less the insulator's, and that for electrons is the insulator's conduction edge less the channel's. By our own rule, the glass's valence edge passes over one filled level for every 20 anions, which in oxides usually puts it 0.2 to 0.7 eV under the highest, and with nitrogen can put it further. Its conduction edge passes over up to as many empty levels that are spread over fewer than ten atoms.", "run_times": ["r²SCAN and HSE06 on the channel's crystal (8 atoms): 8 s on 16 vCPUs (Intel Xeon).", "melt, quench and vibrations of the glass with PET-MAD, 6 runs (104 atoms): 979 to 2,378 s each on 4 vCPUs (AMD EPYC, Intel Xeon).", "r²SCAN relaxation of the glass in the DFT code, 6 runs (104 atoms): 455 to 1,725 s each on 16 vCPUs (Intel Xeon).", "levels of the glass in the DFT code, once with HSE06 and twice with dielectric-dependent PBE0, 6 runs (104 atoms): 422 to 875 s each on 16 vCPUs (AMD EPYC, Intel Xeon).", "melt and quench of the insulator on the channel with PET-MAD, 10 runs (283 atoms): 790 to 2,731 s each on 16 vCPUs (AMD EPYC, Intel Xeon).", "r²SCAN relaxation of the stack in the DFT code, 10 runs (379 atoms): 293 to 1,492 s each on 16 vCPUs (Intel Xeon)."]}